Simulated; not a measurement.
{"step": "Ta(NH2)F2* + H* → Ta(NH2)F* + HF*", "face": "ε-TaN(10-11)", "about": "Part of a network of reactions for the thermal atomic layer deposition of TaN on itself. The slab was cut from the crystal at rev-vdW-DF2's lattice (a = 5.210, c = 2.913 Å), and is 9.2 Å thick, with its lowest 58% of atoms held and N outermost. In rev-vdW-DF2 it had the lowest surface energy of 12 endings with the film's own formula, of 4 low-index faces that aren't polar, each in its smallest cell. In rev-vdW-DF2's tests of this slab with Cl, CO and an adatom, a finer k-mesh than the energies' moved an energy of adsorption by up to 0.02 eV (0.7%), a wider cell (where the site was the same) by 0.006 eV (0.3%), and more held layers by 0.03 eV (1.1%), where the percentages are of those energies' mean size. Vibrations are taken on a rigid slab, so by the reduced mass the stretch of a bond to one of its N, other than H's, can be a quarter or more too low. The film is taken to be this form of the crystal, though it may grow in another, or be amorphous.", "method": "Plane-wave PAW DFT in our DFT code. rev-vdW-DF2 made the structures and vibrations, from starts that learned potentials proposed, and r²SCAN+rVV10, optB88-vdW and RPBE are single points on those structures. optB88-vdW is close kin to rev-vdW-DF2, so their agreement shows little, and RPBE has no dispersion, so it binds large fragments too weakly. A star marks what is adsorbed. Each fragment is alone in its cell on a clean face, where a film that grows is crowded and rough. Energies are electronic, with no zero-point energy unless they say so. The slab is Ta48N48, with its lowest 56 atoms held, in a cell of 1.12 nm² by 25 Å, with a dipole correction. Its k-mesh is 2×2 shifted for structures and 3×3 shifted for energies, which are extrapolated from a Gaussian smearing of 0.2 eV. Each energy had a search for lower electronic states. rev-vdW-DF2's also tested for a magnet, and the other methods have spin only where it found one. Wavenumbers are with the slab held still, so by the reduced mass the stretch of a bond to one of its atoms is too low, by up to about half where that atom is much the lighter. Reactants and products are each at their lowest found, and apart, from runs that aren't among those timed here. Atoms count as bonded within 1.22 times the sum of their covalent radii plus 0.1 Å, and hollows of different stacking aren't told apart.", "search": "The learned potential PET-MAD began 18 scans and 40 guesses with the bonds half made, and refined the lowest, which it also tried at 24 other places. Another learned potential climbed from 32 copies of the lowest tops. DFT tried 2 of the lowest paths, and a lower one may exist. Moves between sites and conformers are taken to be faster than the step. One calculator jumped between all these structures, which is the likely cause of any warning on its trajectory's energy.", "known_errors": ["Against 15 barriers of small molecules on Ru, Rh, Ir and NiAl, derived from measurements (three are those of functionals that match molecular beams, one of them RPBE), the mean absolute error was 0.41 eV (46% of the mean size) in rev-vdW-DF2, 0.50 (55%) in r²SCAN+rVV10, 0.35 (39%) in optB88-vdW and 0.16 (18%) in RPBE. On average rev-vdW-DF2 put the 7 from the gas 0.56 eV (77%) too low, the 5 splittings on the surface 0.29 eV (31%) too low and the 3 recombinations 0.28 eV (22%) too high. In rev-vdW-DF2, 29 differences between them of over 0.2 eV (0.87 on average) were 58% off, and 86% had the right sign. So rev-vdW-DF2 missed our pass mark (0.2 eV and 25%, with differences under 50% off and 85% right in sign). RPBE met it. Trends between faces are barely tested. No measured case had a halogen, a precursor or a large ligand, or was on Mo or a silicide.", "In all 26 whole reactions that were checked against tabulated enthalpies (of metal halides, carbonyls and RuO₄), all four methods put the way from the gaseous precursor to the film too far uphill, by a mean 1.6 to 1.9 eV a molecule (47% to 57% of the mean size). Their spread doesn't show this error, and how it's shared among the steps is unknown.", "A random 162 steps were searched again on PET-MAD alone, about three times as hard and from another seed. In rev-vdW-DF2 its top was over 0.1 eV lower (about 14% of a typical barrier) in 24, and that much higher in 11. Only 10 of the lower ones were converged saddles that lead to the products, and those were at most 0.5 eV lower.", "As a test of the program alone, VASP made r²SCAN+rVV10 single points on the same structures for 1099 steps of smaller fragments without spin. Its barriers differed from our DFT code's by a mean 0.004 eV (0.6% of their mean size), and by at most 0.03."], "outcome": "The top is a saddle that was converged on DFT's forces, with a negative curvature along its mode. DFT relaxations from its two sides gave the structures before and after it. Those could stop at 0.05 eV/Å, so either may be a shelf and no true minimum.", "top_above_the_reactants_eV": {"rev-vdW-DF2": 2.7, "r²SCAN+rVV10": 2.95, "optB88-vdW": 2.76, "RPBE": 2.5, "range": "0.45 eV, 16% of their mean size (0.25 eV without RPBE)"}, "rates": {"about": "By transition-state theory, at kT/h over the highest in free energy of the top and the two sides, with no tunnelling, diffusion or count of equivalent paths. Where two fragments meet, a constant is per site, and is to be multiplied by both coverages. The adsorbate's atoms vibrate harmonically on a rigid slab, with imaginary modes and those under 50 cm⁻¹ raised to that, which understates the entropy of what is loosely bound.", "°C": [200, 300, 400], "forward": {"rev-vdW-DF2_zero_point_change_to_the_top_eV": 0.02, "rev-vdW-DF2_prefactor_over_the_top_at_300_°C_per_s": "2.2e+13", "log10_rate_constant_per_s": {"rev-vdW-DF2": [-15.6, -10.5, -6.9], "r²SCAN+rVV10": [-18.3, -12.8, -8.8], "optB88-vdW": [-16.2, -11.0, -7.4], "RPBE": [-13.6, -8.8, -5.5], "range": [4.7, 4.0, 3.3], "range_without_RPBE": [2.7, 2.3, 1.9]}}}, "in_rev-vdW-DF2": {"apart": {"Ta(NH2)F2*": "Ta to 2 N and 4 Ta; F to 1 Ta; N to 1 Ta", "H*": "H to 2 Ta", "Ta(NH2)F*": "Ta to 2 N and 4 Ta; N to 1 Ta"}, "along_the_path": {"before": {"eV_against_the_top_on_the_structures_mesh": -1.84, "parting_Ta1–F2_Å": 2.16, "forming_F2–H7_Å": 2.58, "bonded": "Ta to 2 N and 4 Ta; F to 1 Ta; N to 1 Ta; H to 1 N"}, "top": {"eV_against_the_top_on_the_structures_mesh": 0.0, "parting_Ta1–F2_Å": 3.22, "forming_F2–H7_Å": 1.01, "bonded": "Ta to 2 N and 4 Ta; N to 1 Ta"}, "after": {"eV_against_the_top_on_the_structures_mesh": -0.11, "parting_Ta1–F2_Å": 4.11, "forming_F2–H7_Å": 0.97, "bonded": "Ta to 2 N and 4 Ta; N to 1 Ta"}}, "at_the_top": {"bonds_to_the_slab_Å": {"Ta1–N(s)": [2.05, 2.13], "Ta1–Ta(s)": [2.9, 2.9, 3.16, 3.28], "N4–Ta(s)": [2.26]}, "own_bonds_Å": {"Ta1–F3": 1.9, "Ta1–N4": 2.15, "N4–H5": 1.02, "N4–H6": 1.03, "F2–H7": 1.01}, "bader_charge_e": 0.43, "bader_charges_e": {"Ta1": 1.74, "F2": -0.76, "F3": -0.68, "N4": -1.3, "H5": 0.38, "H6": 0.39, "H7": 0.66}, "work_function_eV": {"clean": 4.28, "with_it": 4.68}, "d_band_centre_of_the_bonded_atoms_when_clean_eV": 0.95, "largest_move_of_a_slab_atom_Å": 0.18, "wavenumbers_cm-1": "82i 65 76 105 108 150 164 194 226 366 470 617 620 739 743 865 973 1484 2372 3327 3421", "structure_Å": "Ta1 0.00 0.00 1.06; F2 2.93 0.74 2.17; F3 0.06 -0.72 2.81; N4 0.32 2.09 1.44; H5 -0.40 2.62 1.93; H6 1.22 2.20 1.92; H7 3.61 1.00 1.47; Ta(s) -1.70 0.19 -1.28; Ta(s) 0.29 2.74 -0.73; Ta(s) 0.29 -2.48 -0.87; N(s) 0.36 0.69 -0.92; Ta(s) 2.45 0.05 -0.49; N(s) -1.20 -1.38 0.13"}}, "notes": ["HF* has no energy, as it relaxed to F* + H*."], "doubts": ["Some of these results are doubtful; see the notes after them."], "notes_on_the_results": {"doubts": ["No minimum was found for HF on this face, so the barrier leaves out the products. With HF as a gas they lie 3.00 eV above the reactants in rev-vdW-DF2, and 0.30 eV above this top, so freeing it takes at least that much more."]}, "run_times": ["a search for a fragment's poses with the learned potential PET-MAD (102 atoms): 488 s on 16 vCPUs (AMD EPYC).", "a search for a step's saddles with the learned potential PET-MAD (103 atoms): 2,607 s on 16 vCPUs (Intel Xeon).", "rev-vdW-DF2 search for a saddle and its ends in our DFT code, with the learned potential PET-MAD choosing the steps, 2 runs (103 atoms): 675 to 745 s each on 16 vCPUs (AMD EPYC).", "rev-vdW-DF2 relaxation of a slab in our DFT code (96 atoms): 72 s on 16 vCPUs (AMD EPYC).", "rev-vdW-DF2 single point on a slab in our DFT code, with a search for lower electronic states, 3 runs (96 to 103 atoms): 51 to 1,028 s each on 16 vCPUs (AMD EPYC, Intel Xeon).", "r²SCAN+rVV10 single point on a slab in our DFT code, with a search for lower electronic states, 2 runs (96 to 103 atoms): 381 to 514 s each on 16 vCPUs (Intel Xeon).", "optB88-vdW single point on a slab in our DFT code, with a search for lower electronic states, 2 runs (96 to 103 atoms): 78 to 99 s each on 16 vCPUs (AMD EPYC).", "RPBE single point on a slab in our DFT code, with a search for lower electronic states, 2 runs (96 to 103 atoms): 93 to 153 s each on 16 vCPUs (AMD EPYC, Intel Xeon).", "searches for saddles and their ends with a learned potential, and not DFT (103 atoms): 65 s on one shared H100.", "rev-vdW-DF2 force constants of an adsorbate by finite differences in our DFT code, 2 runs (103 atoms): 425 to 623 s each on 16 vCPUs (AMD EPYC)."]}